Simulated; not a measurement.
{"formula": "Cs2MnGeBr6", "space_group": "Fm-3m", "property": "electric field gradients and quadrupole couplings", "method": {"name": "r²SCAN+U+rVV10 (U = 1.7 eV on Mn)", "program": "dft", "known_error": "In our tests on 74 crystals, none a known magnet or with a U, 83 quadrupole couplings lay typically 10% from the measured ones, but small ones can be far off, and in four salts with nearly degenerate d orbitals Fe's Mössbauer splittings were mostly 1.6 to 3 times too large."}, "notes": ["The gradients are for atoms at rest. Vzz is the tensor's principal value of largest size. A coupling is the size of eQVzz/h, for the isotope's tabulated quadrupole moment Q (Stone, IAEA, INDC(NDS)-0833, 2021).", "The gradients are those of the magnetic state, whose order, uneven filling of the orbitals or slight distortion can give a site a gradient or an asymmetry that the structure's symmetry forbids. Where it makes a site's atoms differ, the largest is given. An NQR line leaves out the hyperfine field of that order, which would split it.", "The remaining notes are on the crystal's structure and ground state.", "In our tests on five chlorides and bromides, the gap in r²SCAN with a U was up to 1.5 eV too narrow.", "r²SCAN+U+rVV10 can choose the wrong magnetic order, or give one to a crystal that really has none."], "structure": {"cell": {"a": 10.88}, "sites": [["Cs", "8c", 0.25, 0.25, 0.25], ["Mn", "4a", 0, 0, 0], ["Ge", "4b", 0.5, 0.5, 0.5], ["Br", "24e", 0.2458, 0, 0]], "relaxed_in": "r²SCAN+U+rVV10 (U = 1.7 eV on Mn)", "starting_structure": "a calculated one from the Alexandria database"}, "values": {"sites": {"Cs": {"Vzz_1e21_V_per_m2": 0.0}, "Mn": {"Vzz_1e21_V_per_m2": 0.0}, "Ge": {"Vzz_1e21_V_per_m2": -0.143, "asymmetry": 0.0, "isotope": "73Ge", "quadrupole_coupling_size_MHz": 0.676, "highest_NQR_line_MHz": 0.113}, "Br": {"Vzz_1e21_V_per_m2": 25.8, "asymmetry": 0.0, "Vzz_axis": "along ⟨100⟩ (along its bonds to Ge and Mn)", "isotope": "79Br", "quadrupole_coupling_size_MHz": 192, "highest_NQR_line_MHz": 96.2}}}, "ground_state": {"method": "r²SCAN+U+rVV10", "program": "dft", "energy_above_hull_meV_per_atom": 26, "magnetic_order": "antiferromagnetic"}, "notes_on_the_results": {"notes": ["Among the atoms of Br, Vzz lies along 3 different directions.", "By Löwdin's projections, Br's p orbital along the axis of Vzz holds 1.68 electrons, and the two across it 1.88 each on average. These counts move charge from anions to cations, so they compare only between sites with like neighbours, and to about 0.03 electron. In our tests an imbalance of under 0.2 electron followed the gradient poorly."]}, "run_times": {"this_property": ["r²SCAN+U+rVV10 single point with electric field gradients (20 atoms, 64 k-points, spin-polarised): 32 s on 16 vCPUs (Intel Xeon).", "r²SCAN+U+rVV10 single point (20 atoms, 64 k-points, spin-polarised): 39 s on 16 vCPUs (Intel Xeon).", "Together these used 19 vCPU-minutes."]}}